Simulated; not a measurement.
{"formula": "SrMgSi", "space_group": "Pnma", "property": "band gap", "method": {"name": "HSE06, without phonons or spin–orbit coupling, but for the values that name the coupling", "program": "dft"}, "notes": ["HSE06's band edges were sought on its k-mesh, at points where the ground state's bands lie at or near their edges, and where its own levels pointed to a narrower gap. So a place that symmetry doesn't fix is usually taken from those bands, and is only rough.", "The change that spin–orbit coupling makes to the gap is from HSE06 made self-consistent with it.", "Coordinates of k are in the reciprocal axes of the conventional cell.", "The remaining notes are on the crystal's structure and ground state.", "A real form can lie above another if it is made at high pressure or temperature. DFT can also misrank two forms, as r²SCAN puts rutile above anatase, and hcp Co above bcc."], "caution": "The crystal's structure or ground state is in some doubt; see the notes after the results.", "structure": {"cell": {"a": 7.819, "b": 4.595, "c": 8.478}, "sites": [["Sr", "4c", 0.0144, 0.25, 0.184], ["Mg", "4c", 0.1426, 0.25, 0.5644], ["Si", "4c", 0.2822, 0.25, 0.8919]], "relaxed_in": "r²SCAN", "starting_structure": "a calculated one from the Materials Project"}, "values": {"band_gap_eV": 0.36, "gap_type": "indirect", "valence_top_at": "near k = (0, 0.06, 0)", "conduction_bottom_at": "Γ", "least_direct_gap_eV": 0.39, "least_direct_gap_at": "Γ", "band_gap_with_spin_orbit_eV": 0.35, "gap_type_with_spin_orbit": "indirect, but nearly direct", "least_direct_gap_with_spin_orbit_eV": 0.37}, "ground_state": {"method": "r²SCAN", "program": "dft", "energy_above_hull_meV_per_atom": 12, "band_gap_eV": 0.24, "magnetic_order": "none"}, "notes_on_the_results": {"notes": ["At their nearest, the two edges' k-points lie 0.08 Å⁻¹ apart.", "The remaining notes are on the crystal's structure and ground state.", "The crystal lies 12 meV per atom above another structure of this formula, one built by analogy with a form of BaMgSi, in space group P4/nmm."], "on_the_method": {"known_error": "In our tests on 27 semiconductors to which it gave under 1 eV, HSE06 missed the measured gap by 0.2 eV on average."}}, "run_times": {"this_property": ["HSE06 single point with band energies, 5 runs (12 atoms): from 44 s (18 k-points, bands at 5 k-points) to 92 s (54 k-points, bands at 4 k-points) on 16 vCPUs (AMD EPYC), summing to 4.9 min.", "r²SCAN+SOC single point with band energies (12 atoms, 54 k-points, with a search for the band edges): 3.0 min on 16 vCPUs (AMD EPYC).", "HSE06+SOC single point with band energies, 3 runs (12 atoms, 18 k-points): from 3.2 min (bands at 5 k-points) to 10 min (bands at 2 k-points) on 16 vCPUs, summing to 17 min.", "Together these used 6.7 vCPU-hours."]}}